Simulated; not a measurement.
{"formula": "PuCCl", "space_group": "C2/m", "property": "band gap", "method": {"name": "HSE06, without phonons or spin–orbit coupling", "program": "dft", "known_error": "In our tests HSE06 left no gap in two magnets that are measured to have one of about 1 eV or more."}, "notes": ["The calculation keeps the crystal's symmetry, so it could miss a gap that needs orbitals or charges to order, or atoms to pair.", "The remaining notes are on the crystal's structure and ground state.", "A partly filled 5f shell has several states in r²SCAN, and a calculation can end in one that is up to 0.1 eV per atom above the lowest, with another gap and another ranking of the magnetic orders. In our tests, r²SCAN's volumes for metals with moments on plutonium ran from 6% too small to 10% too large.", "The ground state's moments on plutonium are the spins alone, without the orbital moments that spin–orbit coupling brings. The real moments on plutonium, and their order, may be quite different, and in many such metals they vanish.", "DFT can miss strong correlation in the 5f bands of plutonium, so the real states at the Fermi level may be quite different.", "The ground state's two gaps alone don't show whether spin–orbit coupling has inverted the bands.", "Without a U, r²SCAN+rVV10 can turn an insulating oxide or halide with moments into a metal.", "r²SCAN+rVV10 can give a metal moments that are too large, or that the real one lacks, and can choose the wrong order."], "values": {"band_gap_eV": 0.0}, "structure": {"cell": {"a": 6.901, "b": 3.676, "c": 9.511, "beta": 94.16}, "sites": [["Pu", "4i", 0.1437, 0, 0.1606], ["C", "4i", 0.4262, 0, 0.042], ["Cl", "4i", 0.1718, 0, 0.6528]], "relaxed_in": "r²SCAN+rVV10", "starting_structure": "a calculated one from the Alexandria database"}, "ground_state": {"method": "r²SCAN+rVV10", "program": "dft", "energy_above_hull_meV_per_atom": 0, "band_gap_eV": 0.0, "band_gap_with_spin_orbit_eV": 0.11, "magnetic_order": "antiferromagnetic"}, "notes_on_the_results": {"notes": ["The valence and conduction bands overlap, by at least 0.21 eV."]}, "run_times": {"this_property": ["HSE06 single point with band energies, 2 runs (6 atoms, 144 k-points, bands at 10 k-points, spin-polarised): 9.1 min each on 16 vCPUs.", "PBEsol+U single point, 3 runs (6 atoms, 30 k-points, spin-polarised): 12 to 24 s each on 4 vCPUs (Intel Xeon), summing to 49 s.", "PBEsol+U search for the lowest filling of the orbitals (6 atoms, 30 k-points, spin-polarised, light settings): 1.8 min on 4 vCPUs (Intel Xeon).", "HSE06 single point with band energies, with its SCF unconverged, 4 runs (6 atoms, 144 k-points, bands at 10 k-points, spin-polarised): 40 s to 2.2 min each on 16 vCPUs, summing to 4.6 min.", "Together these used 6.3 vCPU-hours."]}}